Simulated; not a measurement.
{"formula": "GeIrTe", "space_group": "P2_1/c", "property": "Mössbauer parameters", "of": {"nucleus": "193Ir"}, "method": {"name": "r²SCAN", "program": "dft", "known_error": "These runs use's own PAW data, which differ from the ground state's."}, "notes": ["Spin–orbit coupling is left out, which can move the gradients at and beside Ir and Te. In our tests it moved some heavy elements' by next to nothing, and Bi's in Bi₂Se₃ by over half."], "caution": "The crystal's structure or ground state is in some doubt; see the notes after the results.", "values": {"sites": {"Ir": {"isomer_shift_mm_per_s": -0.53, "quadrupole_splitting_mm_per_s": 1.97, "Vzz_1e21_V_per_m2": 12.7, "asymmetry": 0.18, "Vzz_axis": "at 85° to its shortest bond (to Ge)"}}}, "structure": {"cell": {"a": 6.438, "b": 6.381, "c": 6.502, "beta": 114.48}, "sites": [["Ge", "4e", 0.1467, 0.1492, 0.3328], ["Ir", "4e", 0.2194, 0.0087, 0.7076], ["Te", "4e", 0.3404, 0.6218, 0.6352]], "relaxed_in": "r²SCAN", "starting_structure": "a calculated one from the Alexandria database"}, "ground_state": {"method": "r²SCAN", "program": "dft", "energy_above_hull_meV_per_atom": 0, "magnetic_order": "none"}, "notes_on_the_results": {"notes": ["The parameters are for atoms at rest. Velocities are for the γ ray of 73 keV. The splitting has the sign of eQVzz, for the ground level's tabulated quadrupole moment Q of +751 mb (Stone, IAEA, INDC(NDS)-0833, 2021).", "By Löwdin's projections in the DFT code, Ir's d orbitals hold 8.09 electrons, and dxy + dx²−y² − (dxz + dyz)/2 − dz² is +0.06, with z along the axis of Vzz. These counts move charge from anions to cations, so they compare only between sites with like neighbours, and to about 0.03 electron. A positive imbalance makes Vzz more positive, but uneven p orbitals, which aren't counted, often outweigh it.", "The isomer shift is against Ir metal, from the density at the nucleus by a straight line that is fitted to the measured shifts of 7 sites. So few sites make the known error itself unsure, and five of them are complex ions, which we calculated in salts of our own choice.", "The remaining notes are on the crystal's structure and ground state.", "Learned potentials relaxed some other structures of this formula and put them higher, and DFT didn't calculate them, so one may still be lower.", "Without spin–orbit coupling, a narrow gap in r²SCAN of a compound of Sb, Te, Hg or Tl can be too wide as well as too narrow."]}, "run_times": {"this_property": ["r²SCAN single point with electric field gradients (12 atoms, 180 k-points): 59 s on 4 vCPUs (Intel Xeon).", "r²SCAN single point (12 atoms, 180 k-points): 37 s on 4 vCPUs (AMD EPYC).", "Together these used 6.4 vCPU-minutes."]}}